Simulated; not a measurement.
{"formula": "Na6O(PO4)Cl", "space_group": "F-43m", "property": "refractive index and optical absorption", "method": {"name": "r²SCAN by independent particles, moved to HSE06's gap, without excitons, local fields, phonons or spin–orbit coupling", "program": "dft", "known_error": "In our tests on 54 crystals with direct gaps over 1.2 eV, it missed the refractive index measured below the gap by 3% on average, while Abbe numbers were about a quarter too high, and absorption near the edge was often only half the measured."}, "notes": ["The remaining notes are on the crystal's structure and ground state.", "The gap in r²SCAN is typically 20 to 30% too narrow, by our tests."], "values": {"refractive_index_at_long_wavelengths": 1.52, "electronic_permittivity": 2.31, "refractive_index_at_589_nm": 1.54, "abbe_number": 37, "onset_of_direct_absorption_at_1_per_μm_eV": 4.11, "onset_above_band_gap_eV": 0.07, "onset_of_direct_absorption_at_10_per_μm_eV": 6.44, "direct_absorption_at_589_nm_per_μm": 0, "efficiency_of_an_ideal_solar_cell_0.5_μm_thick_by_direct_absorption_percent": 0.0}, "structure": {"cell": {"a": 9.339}, "sites": [["Na", "24f", 0.2361, 0, 0], ["P", "4c", 0.25, 0.25, 0.25], ["O", "4a", 0, 0, 0], ["O", "16e", 0.3459, 0.3459, 0.3459], ["Cl", "4d", 0.75, 0.75, 0.75]], "relaxed_in": "r²SCAN", "starting_structure": "a calculated one, made by putting other elements into a structure from the Materials Project or the Crystallography Open Database and relaxing it with the learned potential PET-OMat"}, "ground_state": {"method": "r²SCAN", "program": "dft", "energy_above_hull_meV_per_atom": 28, "magnetic_order": "none"}, "notes_on_the_results": {"notes": ["Every transition is moved up by 0.98 eV, which makes the least direct gap 4.08 eV, as in HSE06. The band gap in HSE06 is 4.04 eV, and without phonons nothing is absorbed between the two.", "The transition across r²SCAN's least direct gap, at Γ, is allowed: its Kane energy 2|p|²/m is 1.31 eV, as a mean over polarisations. That is summed over the 3 transitions within about 0.03 eV of the lowest.", "Up to 11 eV, the mean ε₂, smoothed by 0.1 eV, has 5 peaks, of which the lowest in energy and the most prominent are 0.31 at 4.9 eV, 1.4 at 8.1 eV, 2.1 at 9.1 eV and 2.4 at 10.2 eV.", "The onsets share the error of HSE06's gap. In our tests on crystals other than halides to which it gave 4 to 6 eV, HSE06 missed 14 measured band gaps by 0.4 eV on average, nearly always too narrow, and 28 edges of absorption by as much, either way."]}, "run_times": {"this_property": ["HSE06 single point with band energies (13 atoms, 3×3×3 k-mesh, bands at 3 k-points): 18 s on 16 vCPUs (Intel Xeon).", "r²SCAN single point with independent-particle optics (13 atoms, 5×5×5 k-mesh, 91 bands, k·p interpolation between the k-points): 55 s on 4 vCPUs (Intel Xeon).", "r²SCAN single point with independent-particle optics (13 atoms, 5×5×5 k-mesh, 1 k-point for the optics, 22 empty bands): 23 s on 4 vCPUs (Intel Xeon).", "Together these used 10 vCPU-minutes."]}}